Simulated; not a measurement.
{"formula": "Sc2GeSe4", "space_group": "Fd-3m", "property": "Seebeck coefficient against doping and temperature", "of": {"carriers": "holes"}, "method": {"name": "Boltzmann equation at a constant relaxation time, on HSE06's bands with spin–orbit coupling, as our own script fitted them to its levels and r²SCAN's", "program": "The DFT code and BoltzTraP2 26.3.1", "known_error": "In our tests on 16 doped crystals with gaps under 1 eV in r²SCAN, it missed 66 measured coefficients by 20 μV/K in the median, and nine in ten by under 70."}, "notes": ["BoltzTraP2 interpolated the bands from 144 k-points that symmetry leaves distinct, and misses further points near the edges by about 1 meV.", "Each mass is that of one parabolic band with as many holes and the same conductivity or Seebeck coefficient. Those are of the holes alone, and count the undoped crystal's own among them.", "While one sign of carrier conducts, the coefficient depends on how the relaxation time changes with energy, and not on its length. The second set of values has scattering in proportion to the density of states, which in doped crystals missed measurements by more, nearly always falling short, and sometimes had the wrong sign.", "The highest power factor is sought among the dopings of 10¹⁷ to 10²¹ per cm³ that give the coefficient the carriers' own sign, and leave the Fermi level within 0.5 eV of the gap.", "Doping only moves the Fermi level in the static crystal's bands, which is crude at 10²¹ per cm³. Phonon drag and polarons are left out, and whether the crystal can be so doped or so heated isn't calculated."], "caution": "Some of these results are doubtful; see the notes after them.", "values": {"net_doping_per_cm3": [1e+18, 1e+19, 1e+20, 1e+21], "seebeck_coefficient_microvolt_per_K": {"300 K": [596, 399, 216, 69], "600 K": [691, 493, 297, 115], "900 K": [640, 532, 336, 142]}, "seebeck_coefficient_with_scattering_by_density_of_states_microvolt_per_K": {"300 K": [504, 310, 142, 54], "600 K": [633, 436, 248, 102], "900 K": [645, 500, 307, 136]}, "conductivity_over_relaxation_time_1e18_per_ohm_m_s": {"300 K": [0.057, 0.57, 5.5, 48], "600 K": [0.051, 0.51, 5.0, 46], "900 K": [0.054, 0.47, 4.7, 43]}, "undoped_seebeck_coefficient_microvolt_per_K": {"600 K": 182, "900 K": 171}, "undoped_seebeck_coefficient_with_scattering_by_density_of_states_microvolt_per_K": {"600 K": 476, "900 K": 370}, "undoped_conductivity_over_relaxation_time_1e18_per_ohm_m_s": {"600 K": 0.0003, "900 K": 0.024}, "undoped_carriers_of_each_sign_per_cm3": {"600 K": 3500000000000000.0, "900 K": 3.1e+17}, "fermi_level_below_the_valence_band_top_eV": {"300 K": [-0.11, -0.05, 0.02, 0.15], "600 K": [-0.28, -0.16, -0.04, 0.13], "900 K": [-0.47, -0.3, -0.11, 0.11]}, "conductivity_mass_in_electron_masses": {"300 K": [0.49, 0.5, 0.51, 0.58], "600 K": [0.55, 0.55, 0.56, 0.61], "900 K": [0.6, 0.6, 0.6, 0.65]}, "seebeck_mass_in_electron_masses": {"300 K": [2.2, 2.2, 2.4, 2.3], "600 K": [2.3, 2.3, 2.3, 2.1], "900 K": [2.1, 2.1, 2.1, 1.9]}, "highest_power_factor_over_relaxation_time_1e10_W_per_m_K2_s": {"300 K": 31, "600 K": 67, "900 K": 92}, "doping_at_that_power_factor_per_cm3": {"300 K": 3e+20, "600 K": 5e+20, "900 K": 7e+20}, "seebeck_coefficient_at_that_power_factor_microvolt_per_K": {"300 K": 138, "600 K": 164, "900 K": 174}, "gap_of_these_bands_eV": 1.19}, "structure": {"origin_choice": 2, "cell": {"a": 11.253}, "sites": [["Sc", "16c", 0, 0, 0], ["Ge", "8b", 0.375, 0.375, 0.375], ["Se", "32e", 0.2402, 0.2402, 0.2402]], "relaxed_in": "r²SCAN+rVV10", "starting_structure": "a calculated one from the Open Quantum Materials Database"}, "ground_state": {"method": "r²SCAN+rVV10", "program": "dft", "energy_above_hull_meV_per_atom": 88, "magnetic_order": "none"}, "notes_on_the_results": {"notes": ["The bands are r²SCAN's, corrected by a fit to HSE06's own levels at 33 k-points. Near the edges the fit misses a point that is left out of it by about 5 meV, on average.", "The bands have a gap of 1.19 eV, against a gap of 0.79 eV in r²SCAN with spin–orbit coupling.", "Within 0.3 eV of their top, the valence bands have maxima at W (6 valleys) and at W (6 valleys, 0.07 eV lower). Valleys with a barrier of under 15 meV between them count as one.", "The undoped crystal's own electrons and holes change the coefficient by 10 μV/K or more up to 10¹⁸ per cm³ at 900 K, and the second set's often at heavier doping and lower temperature too. Those values hang on the gap, and on giving electrons and holes the same relaxation time.", "The undoped values hang on the gap, and the coefficient above all on the assumption that electrons and holes have the same relaxation time. At 600 K they hold only for a perfect crystal, since a real one's defects can outnumber so few carriers. At 600 K the coefficient can be tens of μV/K off, since the sums count no state over 18 kT from the Fermi level. At 300 K the gap is too wide for the sums to give them.", "The remaining notes are on the crystal's structure and ground state.", "Another structure of this formula, one built by analogy in space group Pnma, lies 16 meV per atom below the crystal.", "At its size, the gap in r²SCAN+rVV10 is typically 20 to 40% too narrow, by our tests, and can be under half the real one."]}, "run_times": {"this_property": ["r²SCAN single point, 2 runs (14 atoms): 8 s (3×3×3 k-mesh) and 10 s (5×5×5 k-mesh) on 4 vCPUs (AMD EPYC).", "r²SCAN single point with band energies, 3 runs (14 atoms, 4×4×4 k-mesh): from 12 s (bands at 15 k-points) to 16 s (bands at 33 k-points) on 4 vCPUs (AMD EPYC), summing to 42 s.", "r²SCAN+SOC single point with band energies, 6 runs (14 atoms, 4×4×4 k-mesh): from 9 s (bands at 3 k-points) to 54 s (bands at 64 k-points) on 16 vCPUs, summing to 2.6 min.", "Gaussian-process model of a hybrid's correction to the bands, 3 runs: 1 s each on 4 vCPUs (Intel Xeon), summing to 3 s.", "HSE06+SOC single point with band energies, 5 runs (14 atoms, 16 k-points, bands at 6 k-points, light settings): 62 s to 2.4 min each on 32 vCPUs (AMD EPYC), summing to 8.0 min.", "BoltzTraP2, band interpolation and Boltzmann transport (14 atoms, 9 bands, 144 irreducible k-points): 3 s on 4 vCPUs (Intel Xeon).", "BoltzTraP2, band interpolation and search for valleys (14 atoms, 9 bands, 144 irreducible k-points): 2 s on 4 vCPUs (Intel Xeon).", "Together these used 5.0 vCPU-hours."]}}